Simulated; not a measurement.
{"formula": "GdB3O6", "space_group": "C2/c", "property": "refractive index and optical absorption", "method": {"name": "r²SCAN by independent particles, moved to HSE06's gap, without excitons, local fields, phonons or spin–orbit coupling", "program": "dft", "known_error": "We have no test on magnets, and in our tests on 54 other crystals with direct gaps over 1.2 eV, it missed the refractive index measured below the gap by 3% on average."}, "notes": ["In a magnet one shift for all transitions is crude, and those within an ion's own shell, which colour many such crystals, are missing. r²SCAN misplaces the f levels of Gd, so the transitions from or to them are unreliable.", "The onsets share the error of HSE06's gap. In our tests on 19 crystals other than halides to which it gave over 6 eV, HSE06 missed the measured gap, mostly an edge of absorption, by 0.65 eV on average, and was usually too narrow.", "Coordinates of k are in the reciprocal axes of the conventional cell.", "The remaining notes are on the crystal's structure and ground state.", "The gap in r²SCAN is typically 20 to 30% too narrow, by our tests.", "r²SCAN can choose the wrong magnetic order, or give one to a crystal that really has none."], "caution": "The crystal's structure or ground state is in some doubt; see the notes after the results.", "structure": {"cell": {"a": 9.686, "b": 8.031, "c": 6.251, "beta": 126.31}, "sites": [["Gd", "4e", 0, 0.2021, 0.25], ["B", "4e", 0, 0.7794, 0.25], ["B", "8f", 0.2255, 0.4354, 0.0879], ["O", "8f", 0.1014, 0.3136, -0.0048], ["O", "8f", 0.1048, 0.1106, 0.7079], ["O", "8f", 0.2009, 0.408, 0.5046]], "relaxed_in": "r²SCAN", "starting_structure": "a measured one from the Crystallography Open Database"}, "values": {"refractive_index_at_long_wavelengths": 1.69, "electronic_permittivity": 2.85, "refractive_index_at_589_nm": 1.7, "refractive_index_at_589_nm_by_polarisation": {"at 14° from c": 1.66, "at 50° from a": 1.71, "along b": 1.72}, "birefringence_at_long_wavelengths": 0.062, "birefringence_at_589_nm": 0.064, "abbe_number": 94, "onset_of_direct_absorption_at_1_per_μm_eV": 7.58, "onset_above_band_gap_eV": 0.31, "onset_of_direct_absorption_at_10_per_μm_eV": 9.63, "direct_absorption_at_589_nm_per_μm": 0, "efficiency_of_an_ideal_solar_cell_0.5_μm_thick_by_direct_absorption_percent": 0.0}, "ground_state": {"method": "r²SCAN", "program": "dft", "energy_above_hull_meV_per_atom": 2, "magnetic_order": "ferromagnetic", "kind_of_order_is_decided_in_this_method": false}, "notes_on_the_results": {"notes": ["Every transition is moved up by 2.93 eV, which makes the least direct gap 7.53 eV, as in HSE06. The band gap in HSE06 is 7.27 eV, and without phonons nothing is absorbed between the two.", "The transition across r²SCAN's least direct gap, at a point near k = (0, 0.69, 0), is weak: its Kane energy 2|p|²/m is 0.07 eV, as a mean over polarisations. That is summed over the 5 transitions within about 0.03 eV of the lowest. The first transition at that point whose mean Kane energy is 1 eV or more lies 2.87 eV higher.", "Some polarisation reaches 1 per μm at 7.56 eV, and at 7.66 eV all of them do, a spread of 0.10 eV. The first polarisation lies perpendicular to the bc plane and the last along c, 90° apart.", "Up to 15 eV, the mean ε₂, smoothed, has peaks of 0.34 at 8.8 eV and 4.2 at 12.2 eV.", "The remaining notes are on the crystal's structure and ground state.", "The magnetic order is undecided, since the lowest states are too close to rank with confidence.", "The gap depends on the order: in r²SCAN and on the same k-points, another state, with opposed spins and no net moment, has a gap that is 0.08 eV wider."]}, "run_times": {"this_property": ["HSE06 single point with band energies (20 atoms, 3×3×3 k-mesh, bands at 7 k-points, spin-polarised): 32 s on 16 vCPUs (AMD EPYC).", "r²SCAN single point with independent-particle optics, 2 runs (20 atoms, 6×6×6 k-mesh, spin-polarised): 40 s (1 k-point for the optics, 57 empty bands) and 4.5 min (73 empty bands) on 16 vCPUs (AMD EPYC).", "Together these used 92 vCPU-minutes."]}}